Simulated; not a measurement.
{"formula": "FeCo6Ge3", "space_group": "P2_1/m", "property": "magnetic ground state among collinear orders", "method": {"name": "r²SCAN", "program": "dft", "known_error": "On metals of V to Ni other than oxides and halides in our tests, it told rightly whether a magnet has a net moment or is an antiferromagnet in 82 of 96, made strong magnets' net moments 14% too large on average, and gave moments to 13 of 22 that have no magnetic order. Its competing phases and elements may have used any of our builds. Put on one zero, their energies agreed within 0.13 meV per atom in nine of ten, but about one magnetic run in fifty ended in another state."}, "notes": ["The moments are spins alone, and a site's is that within a sphere whose radius is about 0.4 of its atom's shortest bond.", "A label such as Co1 counts that element's sites, in the structure's order.", "Moments that are too large can reverse the polarisation's sign, as they do in iron.", "r²SCAN puts the magnetic metals Cr, Fe and Co too low in energy beside many of their compounds, so one that has been made can seem unstable, most of all where that element is among its competing phases.", "In our tests r²SCAN made most magnetic metals' net moments too large, a few by over half. A weak moment can be several times too large, and even a large one may not be real."], "caution": "Some of these results are doubtful; see the notes after them.", "values": {"magnetic_order": "ferromagnetic", "kind_of_order_is_decided_in_this_method": true, "net_moment_μB_per_formula_unit": 11.61, "magnetisation_T": 1.16, "site_moments_μB": {"Fe": 3.14, "Co1": 1.59, "Co2": 1.43, "Co3": 1.02, "Co4": 1.59, "Co5": 2.01, "Co6": 1.51}, "spin_polarisation_at_fermi_level_percent": -12, "list_of_orders": [{"order": "parallel spins", "energy_meV_per_magnetic_atom": -1.5}, {"order": "spins opposed in none of the Co6–Fe pairs at 2.45 Å, all of the Co5–Co6 pairs at 2.52 Å and none of the Co2–Co4 pairs at 2.80 Å (1.1 to 1.8 μB on only 11/12 of the Co)", "energy_meV_per_magnetic_atom": 40}, {"order": "spins opposed in none of the Co6–Fe pairs at 2.45 Å, all of the Co5–Co6 pairs at 2.52 Å, none of the Co2–Co4 pairs at 2.80 Å and all of the Co3–Co3 pairs at 2.84 Å", "energy_meV_per_magnetic_atom": 41}, {"order": "spins opposed in all of the Co6–Fe pairs at 2.45 Å, all of the Co5–Co6 pairs at 2.52 Å, all of the Co2–Co4 pairs at 2.80 Å and all of the Co3–Co3 pairs at 2.84 Å", "energy_meV_per_magnetic_atom": 121}]}, "structure": {"cell": {"a": 7.001, "b": 4.075, "c": 8.632, "beta": 107.9}, "sites": [["Fe", "2e", 0.0521, 0.25, 0.4022], ["Co", "2e", 0.1435, 0.25, 0.7021], ["Co", "2e", 0.3486, 0.25, 0.304], ["Co", "2e", 0.5474, 0.25, 0.9042], ["Co", "2e", 0.7534, 0.25, 0.4981], ["Co", "2e", 0.8452, 0.25, 0.7969], ["Co", "2e", 0.9506, 0.25, 0.104], ["Ge", "2e", 0.2354, 0.25, 0.0063], ["Ge", "2e", 0.4548, 0.25, 0.6059], ["Ge", "2e", 0.6569, 0.25, 0.2009]], "relaxed_in": "r²SCAN", "starting_structure": "a calculated one from the Alexandria database"}, "ground_state": {"method": "r²SCAN", "program": "dft", "energy_above_hull_meV_per_atom": 123}, "notes_on_the_results": {"notes": ["By their coarse meshes of k-points, the list's energies can be several meV off.", "The polarisation is averaged over about 0.1 eV, and is negative since it favours the minority spin.", "The crystal's relaxation moved far from the starting structure.", "This is the lowest state found from 53 collinear starts. The list's distances and energies, per Fe or Co atom, are from rougher runs with fewer k-points, on the structure relaxed from parallel spins. With the two compared states relaxed and with the full k-points, the best other state lies 41 meV per Fe or Co atom higher. The list leaves out further states, from +42 up."]}}